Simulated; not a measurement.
{"formula": "Pt5Au", "space_group": "C2/m", "property": "Mössbauer parameters", "of": {"nucleus": "197Au"}, "method": {"name": "r²SCAN", "program": "dft", "known_error": "Those of linear gold(I) were 11 to 38% too small, and those of square-planar gold(III) up to 1.9 mm/s off, most of all where the measured one is near zero."}, "notes": ["Spin–orbit coupling is left out, which can move the gradients at and beside Pt and Au. In our tests it moved some heavy elements' by next to nothing, and Bi's in Bi₂Se₃ by over half."], "caution": "The crystal's structure or ground state is in some doubt; see the notes after the results.", "values": {"sites": {"Au": {"isomer_shift_mm_per_s": null, "quadrupole_splitting_mm_per_s": -0.19, "Vzz_1e21_V_per_m2": -1.77, "asymmetry": 0.23, "Vzz_axis": "at 90° to its shortest bond (to Au)"}}}, "structure": {"cell": {"a": 9.342, "b": 2.785, "c": 7.962, "beta": 115.15}, "sites": [["Pt", "2a", 0, 0, 0], ["Pt", "4i", 0.3308, 0, 0.6704], ["Pt", "4i", 0.3352, 0, 0.1628], ["Au", "2c", 0, 0, 0.5]], "relaxed_in": "r²SCAN", "starting_structure": "a calculated one from the Alexandria database"}, "ground_state": {"method": "r²SCAN", "program": "dft", "energy_above_hull_meV_per_atom": 41, "magnetic_order": "none"}, "notes_on_the_results": {"notes": ["The parameters are for atoms at rest. Velocities are for the γ ray of 77.3 keV. The splitting has the sign of eQVzz, for the ground level's tabulated quadrupole moment Q of +547 mb (Stone, IAEA, INDC(NDS)-0833, 2021).", "At Au the isomer shift comes out as −0.35 mm/s.", "By Löwdin's projections in the DFT code, Au's d orbitals hold 9.67 electrons, and dxy + dx²−y² − (dxz + dyz)/2 − dz² is +0.01, with z along the axis of Vzz. These counts move charge from anions to cations, so they compare only between sites with like neighbours, and to about 0.03 electron. A positive imbalance makes Vzz more positive, but uneven p orbitals, which aren't counted, often outweigh it.", "The isomer shift is against a source in Pt, from the density at the nucleus by a straight line that is fitted to the measured shifts of 12 sites. It misses those by nearly a fifth of their range, so the shift isn't given as a value.", "The remaining notes are on the crystal's structure and ground state.", "Another structure of this formula, one from Alexandria in space group P4/mmm, lies 15 meV per atom below the crystal."]}, "run_times": {"this_property": ["r²SCAN single point with electric field gradients (6 atoms, 4,500 k-points): 35 s on 16 vCPUs (Intel Xeon).", "r²SCAN single point with electric field gradients on a coarser k-mesh as a check (6 atoms, 2,100 k-points): 1.8 min on 4 vCPUs (Intel Xeon).", "r²SCAN single point (6 atoms, 972 k-points): 62 s on 4 vCPUs (Intel Xeon).", "Together these used 20 vCPU-minutes."]}}